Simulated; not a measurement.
{"formula": "YSc3Ni8", "space_group": "P3m1", "property": "electric field gradients and quadrupole couplings", "method": {"name": "r²SCAN", "program": "our DFT code", "known_error": "In our tests on 74 crystals, 83 quadrupole couplings of various elements lay typically 10% from the measured ones, and within 25% four times in five, though small ones can be far off."}, "notes": ["The gradients are for atoms at rest. Vzz is the tensor's principal value of largest size. A coupling is the size of eQVzz/h, for the isotope's tabulated quadrupole moment Q (Stone, IAEA, INDC(NDS)-0833, 2021). A site's number counts its element's sites in the structure's order.", "The gradient at Ni1, Ni2, Ni3 and Ni4 is less sure than the known error says. In our repeats of gradients over 0.3 × 10²¹ V/m² that passed our other checks, our DFT code's and VASP's sizes differed by over a quarter at 17 of 48 sites of Ni and 12 of 44 of Ir, against 4% of all others."], "caution": "Some of these results are doubtful; see the notes after them.", "values": {"sites": {"Y": {"Vzz_1e21_V_per_m2": -0.33, "asymmetry": 0.0}, "Sc1": {"Vzz_1e21_V_per_m2": -0.08, "asymmetry": 0.0, "Vzz_axis": "along c (towards a neighbouring Y)", "isotope": "45Sc", "quadrupole_coupling_size_MHz": 0.405, "highest_NQR_line_MHz": 0.087}, "Sc2": {"Vzz_1e21_V_per_m2": -0.1, "asymmetry": 0.0, "Vzz_axis": "along c (towards a neighbouring Sc)", "isotope": "45Sc", "quadrupole_coupling_size_MHz": 0.55, "highest_NQR_line_MHz": 0.118}, "Sc3": {"Vzz_1e21_V_per_m2": 0.25, "asymmetry": 0.0, "Vzz_axis": "along c (towards a neighbouring Sc)", "isotope": "45Sc", "quadrupole_coupling_size_MHz": 1.3, "highest_NQR_line_MHz": 0.279}, "Ni1": {"Vzz_1e21_V_per_m2": -0.36, "asymmetry": 0.0, "isotope": "61Ni", "quadrupole_coupling_size_MHz": 1.4, "highest_NQR_line_MHz": 0.701}, "Ni2": {"Vzz_1e21_V_per_m2": -0.94, "asymmetry": 0.0, "isotope": "61Ni", "quadrupole_coupling_size_MHz": 3.69, "highest_NQR_line_MHz": 1.84}, "Ni3": {"Vzz_1e21_V_per_m2": -2.91, "asymmetry": 0.23, "isotope": "61Ni", "quadrupole_coupling_size_MHz": 11.4, "highest_NQR_line_MHz": 5.76}, "Ni4": {"Vzz_1e21_V_per_m2": -2.84, "asymmetry": 0.01, "isotope": "61Ni", "quadrupole_coupling_size_MHz": 11.1, "highest_NQR_line_MHz": 5.57}}}, "structure": {"cell": {"a": 4.906, "c": 7.984}, "sites": [["Y", "1a", 0, 0, 0], ["Sc", "1a", 0, 0, 0.38], ["Sc", "1b", "1/3", "2/3", 0.4933], ["Sc", "1b", "1/3", "2/3", 0.859], ["Ni", "1c", "2/3", "1/3", 0.4323], ["Ni", "1c", "2/3", "1/3", 0.933], ["Ni", "3d", 0.499, 0.501, 0.1888], ["Ni", "3d", 0.8328, 0.1672, 0.6794]], "relaxed_in": "r²SCAN", "starting_structure": "a calculated one from the Alexandria database"}, "ground_state": {"method": "r²SCAN", "program": "our DFT code", "energy_above_hull_meV_per_atom": 27, "magnetic_order": "none"}, "notes_on_the_results": {"notes": ["At Y, Ni1, Ni2, Ni3 and Ni4, a coarser mesh of k-points may change the gradient by up to a quarter, or by 0.04 × 10²¹ V/m² where it is small."]}, "run_times": {"this_property": ["Our DFT code, r²SCAN single point with electric field gradients (12 atoms, 1,352 k-points): 29 s on 16 vCPUs (AMD EPYC).", "Our DFT code, r²SCAN single point with electric field gradients (12 atoms, 700 k-points): 66 s on 4 vCPUs (AMD EPYC).", "Together these used 12 vCPU-minutes."]}}